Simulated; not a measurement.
{"material": "amorphous Ca₀.₈Si₀.₂O₁.₂ on monolayer WSe₂", "family": "amorphous insulators on monolayer channels", "design": {"channel": "WSe2", "host": "Ca", "guest": "Si", "share": 0.2, "nitrogen": 0}, "what": "one periodic stack of amorphous Ca₀.₈Si₀.₂O₁.₂ and monolayer WSe₂, with two interfaces", "formula": "Ca48W12H8O76Se24Si12", "method": "A stack is periodic, with one perfect trigonal prismatic sheet of 12 formula units between the two faces of a film of the insulator. The film was melted and quenched alone by the learned potential PET-MAD, with every mass set to 25 u, and four hydrogens on each face, which extra anions balance (two H₂O in an oxide). Restraints kept it within 21 Å, the anions apart, and each hydrogen on an anion near its face. That potential, with D3's dispersion, laid the sheet on the film and set the stack's height. Then r²SCAN+rVV10 relaxed its atoms for up to about eight steps at Γ, and r²SCAN at one other k-point lined up the sheet and the film's middle by the potentials at their atoms. The insulator's edges are medians over 6 cells of the glass alone, which PET-MAD quenched and r²SCAN relaxed. They are from PBE0 with 1/ε∞ of exact exchange, in one snapshot of PET-MAD's zero-point and 300 K vibrations. The sheet is cut from the 2H crystal, as r²SCAN+rVV10 relaxes that. Its edges are the free sheet's in HSE06, each moved as spin–orbit coupling moves r²SCAN's. The code is our DFT code, but for the crystal, the spin–orbit shifts and the glass's ε∞, which are VASP's.", "check_against_measurements": {"summary": "This method failed its check, against 20 barriers for holes by photoemission on MoS₂ and WS₂ of one or more layers. A change of insulator was 1.31 eV off (root mean square), where 0.5 was allowed and predicting no change gives 1.28. The values were 1.0 eV off, and the worst, one each of TiO₂ and ZnO, 2.5 eV. Three changes of channel on silica were 0.95 eV off, against 0.57. Six conduction edges by internal photoemission were from 0.4 eV too low to 1.4 eV too high. These figures are from before hydrogen was tethered to the anions in the melt. The channel's gap, which the barrier for electrons subtracts, is unchecked, as are the density, the permittivity and the bonds.", "properties": {}}, "caveats": ["The barriers rest on the dipoles of the film's faces, which the potential and the assumed amount of hydrogen set, and the standard errors leave that out. The potential feels no long-range field, and nothing keeps a film unpolarised. So a stack's barriers are for the film's middle, between faces whose own can differ by 2 eV. An insulator that is grown on a sheet may meet it quite differently, and its screening of the sheet's gap isn't included.", "A stack has a gap if r²SCAN gives it over 0.3 eV at its one k-point. The others are averaged in, and the mean is unsound if they are the majority.", "By our own rule, a cell is partly crystallised if its cations' strongest Bragg peak is over half a perfect crystal's. Glassy ones have 0.15 to 0.4 of it, and some lie between.", "The hybrid's gaps of these glasses can miss those of real films by about 2 eV either way. Silica's is 9.9 eV against a measured 8.9 (Afanas'ev and Stesmans, 2000).", "The quick quench leaves defects in some films, such as molecules of water, or silicon with under four anions."], "this_stack": {"electron_barrier_ev": 3.274, "hole_barrier_ev": 0.881, "r2scan_gap_at_one_k_point_ev": 0.843}, "mean_of_all_stacks": {"electron_barrier_ev": 2.798, "hole_barrier_ev": 1.356, "percent_with_a_gap": 100.0}, "partly_crystallised": false, "strongest_bragg_peak_of_the_cations": 0.252, "closest_pair_across_without_hydrogen": {"atoms": "Se–O", "angstrom": 2.97}, "hydrogens_on_no_anion": 0, "oxygens_with_two_or_more_hydrogens": 0, "silicons_with_under_four_anions": 0, "quench_ps": 15.3, "structure_from_learned_potential": {"lattice_angstrom": [[11.424, 0.0, 0.0], [-5.712, 9.894, 0.0], [0.0, 0.0, 26.943]], "sites_fractional": [["W", 0.1536, 0.6504, 0.0666], ["Se", 0.8211, 0.316, 0.0039], ["Se", 0.8204, 0.3183, 0.1278], ["W", 0.3225, 0.9838, 0.0674], ["Se", 0.9883, 0.6517, 0.0046], ["Se", 0.9835, 0.6487, 0.1273], ["W", 0.1533, 0.1516, 0.0675], ["Se", 0.8217, 0.8187, 0.0043], ["Se", 0.8158, 0.8141, 0.1268], ["W", 0.3193, 0.4819, 0.0654], ["Se", 0.9878, 0.1499, 0.0049], ["Se", 0.9859, 0.1501, 0.1289], ["W", 0.4869, 0.8178, 0.0663], ["Se", 0.1526, 0.4836, 0.0045], ["Se", 0.1539, 0.4822, 0.1274], ["W", 0.4882, 0.3172, 0.0656], ["Se", 0.1548, 0.9841, 0.0078], ["Se", 0.1534, 0.9833, 0.1286], ["W", 0.6536, 0.6479, 0.0646], ["Se", 0.3189, 0.3146, 0.0042], ["Se", 0.3228, 0.3184, 0.1277], ["W", 0.8204, 0.9846, 0.0665], ["Se", 0.4859, 0.6506, 0.0041], ["Se", 0.4872, 0.6476, 0.1258], ["W", 0.6543, 0.1513, 0.0661], ["Se", 0.3198, 0.8168, 0.0051], ["Se", 0.3208, 0.8163, 0.1285], ["W", 0.8194, 0.4826, 0.0653], ["Se", 0.4863, 0.1485, 0.0042], ["Se", 0.489, 0.1525, 0.1284], ["W", 0.9853, 0.8161, 0.0668], ["Se", 0.6536, 0.482, 0.0028], ["Se", 0.6546, 0.4832, 0.1268], ["W", 0.9863, 0.316, 0.0664], ["Se", 0.6539, 0.9839, 0.0046], ["Se", 0.6537, 0.9848, 0.128], ["O", 0.6506, 0.6971, 0.8011], ["O", 0.2829, 0.7524, 0.818], ["Si", 0.4154, 0.827, 0.8513], ["O", 0.3776, 0.6639, 0.5319], ["O", 0.6167, 0.3361, 0.4705], ["Ca", 0.5393, 0.756, 0.5913], ["O", 0.8074, 0.6645, 0.7062], ["O", 0.7883, 0.443, 0.2592], ["O", 0.4546, 0.0828, 0.7951], ["O", 0.8178, 0.3646, 0.3638], ["Ca", 0.5498, 0.729, 0.3661], ["Ca", 0.0115, 0.7396, 0.4705], ["Ca", 0.9921, 0.4103, 0.262], ["Ca", 0.4761, 0.3075, 0.6048], ["Ca", 0.8899, 0.3846, 0.5784], ["Ca", 0.3974, 0.4728, 0.6954], ["O", 0.8127, 0.9602, 0.7385], ["Ca", 0.151, 0.0693, 0.545], ["O", 0.837, 0.1845, 0.28], ["Ca", 0.0601, 0.3051, 0.6525], ["O", 0.1656, 0.8418, 0.3021], ["O", 0.2373, 0.2413, 0.6103], ["Ca", 0.1861, 0.5618, 0.7675], ["O", 0.5819, 0.4526, 0.6654], ["O", 0.2667, 0.5228, 0.6331], ["O", 0.8105, 0.96, 0.4179], ["Ca", 0.1961, 0.383, 0.3519], ["Ca", 0.3065, 0.0251, 0.4575], ["Ca", 0.6326, 0.9938, 0.4596], ["O", 0.4925, 0.0262, 0.2911], ["Ca", 0.6991, 0.7451, 0.2468], ["Ca", 0.8908, 0.1238, 0.5439], ["Ca", 0.3149, 0.7941, 0.2661], ["O", 0.4129, 0.9256, 0.8928], ["O", 0.0135, 0.3414, 0.4051], ["Si", 0.0588, 0.9868, 0.8437], ["O", 0.6001, 0.5202, 0.2365], ["O", 0.9357, 0.8919, 0.2371], ["O", 0.172, 0.8916, 0.5241], ["Ca", 0.4455, 0.5367, 0.8154], ["Ca", 0.3357, 0.1539, 0.7466], ["O", 0.2563, 0.1812, 0.4766], ["Ca", 0.7554, 0.827, 0.4849], ["Ca", 0.8884, 0.8662, 0.3582], ["O", 0.137, 0.1443, 0.6997], ["O", 0.1982, 0.0478, 0.8121], ["Si", 0.1973, 0.1142, 0.6495], ["O", 0.463, 0.892, 0.614], ["O", 0.5672, 0.525, 0.397], ["Ca", 0.4275, 0.3864, 0.4639], ["Ca", 0.9562, 0.9063, 0.7022], ["O", 0.5524, 0.9142, 0.815], ["O", 0.6426, 0.2846, 0.5649], ["Ca", 0.3285, 0.8363, 0.545], ["O", 0.9904, 0.0784, 0.8437], ["O", 0.008, 0.3185, 0.7338], ["Si", 0.6984, 0.6118, 0.6598], ["O", 0.3464, 0.3427, 0.7686], ["Ca", 0.2807, 0.4365, 0.5563], ["O", 0.945, 0.5672, 0.531], ["O", 0.6755, 0.9325, 0.5386], ["Ca", 0.6594, 0.9853, 0.2652], ["O", 0.2155, 0.6729, 0.6966], ["O", 0.347, 0.2916, 0.3695], ["O", 0.7632, 0.2133, 0.5003], ["O", 0.9599, 0.9953, 0.5094], ["Ca", 0.2272, 0.0564, 0.3365], ["Ca", 0.1855, 0.7586, 0.3772], ["Si", 0.3688, 0.6633, 0.4709], ["O", 0.5452, 0.986, 0.7223], ["Ca", 0.849, 0.1287, 0.3651], ["O", 0.7189, 0.8683, 0.3124], ["Ca", 0.7464, 0.4934, 0.413], ["O", 0.2524, 0.1669, 0.2561], ["O", 0.6113, 0.6918, 0.6606], ["O", 0.0804, 0.9751, 0.624], ["Si", 0.6295, 0.2298, 0.5067], ["O", 0.1236, 0.8588, 0.7159], ["Ca", 0.068, 0.4776, 0.4822], ["Ca", 0.5842, 0.7902, 0.732], ["O", 0.7214, 0.1633, 0.7853], ["O", 0.5839, 0.3937, 0.3195], ["O", 0.1322, 0.9825, 0.8977], ["O", 0.0908, 0.9041, 0.4071], ["O", 0.0847, 0.5247, 0.335], ["O", 0.7398, 0.434, 0.842], ["O", 0.2973, 0.504, 0.4548], ["O", 0.6223, 0.05, 0.3733], ["O", 0.5072, 0.7796, 0.2326], ["O", 0.0382, 0.1007, 0.3457], ["Si", 0.5672, 0.044, 0.7788], ["O", 0.3695, 0.0019, 0.3806], ["O", 0.1076, 0.402, 0.8319], ["Ca", 0.3574, 0.4004, 0.2447], ["Ca", 0.6326, 0.0715, 0.589], ["Ca", 0.9879, 0.6296, 0.6989], ["O", 0.1882, 0.7195, 0.6067], ["O", 0.4039, 0.8072, 0.3442], ["Si", 0.4722, 0.9722, 0.3496], ["O", 0.9534, 0.835, 0.8255], ["Ca", 0.0546, 0.0811, 0.4357], ["Ca", 0.991, 0.7187, 0.2586], ["O", 0.7919, 0.6594, 0.4676], ["Ca", 0.0254, 0.1315, 0.2649], ["Ca", 0.7958, 0.6234, 0.795], ["O", 0.9883, 0.5671, 0.417], ["O", 0.1537, 0.3546, 0.2678], ["Ca", 0.799, 0.133, 0.7106], ["Ca", 0.6753, 0.2459, 0.3069], ["Si", 0.1813, 0.6015, 0.6426], ["O", 0.791, 0.6421, 0.6094], ["Ca", 0.1321, 0.8085, 0.7929], ["O", 0.0197, 0.4863, 0.6441], ["Ca", 0.8898, 0.3708, 0.8059], ["O", 0.3929, 0.6058, 0.7501], ["O", 0.5179, 0.7607, 0.4469], ["O", 0.5005, 0.073, 0.5038], ["Ca", 0.7752, 0.9149, 0.8182], ["Ca", 0.7163, 0.5241, 0.5343], ["Ca", 0.1122, 0.2358, 0.7796], ["O", 0.3405, 0.1173, 0.6597], ["O", 0.9826, 0.5848, 0.7767], ["O", 0.8408, 0.1759, 0.6244], ["O", 0.0553, 0.3465, 0.5461], ["Ca", 0.3673, 0.0782, 0.8693], ["O", 0.4865, 0.4506, 0.545], ["Si", 0.9748, 0.4484, 0.3792], ["Si", 0.4783, 0.4292, 0.3522], ["Si", 0.6947, 0.5037, 0.2773], ["O", 0.4419, 0.7063, 0.8767], ["O", 0.1204, 0.6302, 0.2284], ["O", 0.2657, 0.723, 0.4594], ["O", 0.4271, 0.5154, 0.3195], ["Ca", 0.0201, 0.7551, 0.5846], ["Ca", 0.3306, 0.8972, 0.6753], ["O", 0.7923, 0.6514, 0.3034], ["H", 0.9782, 0.9168, 0.205], ["H", 0.4824, 0.7531, 0.1986], ["H", 0.1274, 0.6165, 0.1936], ["H", 0.2733, 0.1124, 0.2347], ["H", 0.4513, 0.7125, 0.9123], ["H", 0.7213, 0.4289, 0.8769], ["H", 0.0776, 0.9386, 0.9263], ["H", 0.1249, 0.4092, 0.8668]]}, "structure_after_r2scan": {"lattice_angstrom": [[11.424, 0.0, 0.0], [-5.712, 9.894, 0.0], [0.0, 0.0, 26.943]], "sites_fractional": [["W", 0.1305, 0.5835, 0.0627], ["Se", 0.7971, 0.2485, 0.9996], ["Se", 0.7964, 0.2495, 0.1244], ["W", 0.2987, 0.9158, 0.0638], ["Se", 0.9637, 0.5834, 0.0005], ["Se", 0.9592, 0.5787, 0.1241], ["W", 0.1298, 0.0827, 0.0639], ["Se", 0.7971, 0.7488, 0.0007], ["Se", 0.7936, 0.747, 0.1249], ["W", 0.2963, 0.4163, 0.0626], ["Se", 0.9649, 0.0823, 0.0008], ["Se", 0.9628, 0.0835, 0.1251], ["W", 0.4634, 0.7491, 0.0623], ["Se", 0.1301, 0.417, 0.0005], ["Se", 0.1293, 0.416, 0.1246], ["W", 0.4642, 0.25, 0.0631], ["Se", 0.1303, 0.9137, 0.0039], ["Se", 0.1299, 0.9146, 0.1259], ["W", 0.6295, 0.5808, 0.0624], ["Se", 0.2957, 0.2481, 0.0012], ["Se", 0.2979, 0.251, 0.1251], ["W", 0.7974, 0.9159, 0.0627], ["Se", 0.4631, 0.5819, 0.0004], ["Se", 0.4638, 0.5823, 0.1245], ["W", 0.6305, 0.0837, 0.062], ["Se", 0.297, 0.7504, 0.0004], ["Se", 0.2985, 0.749, 0.125], ["W", 0.7954, 0.4142, 0.0616], ["Se", 0.4621, 0.0828, 0.0008], ["Se", 0.4657, 0.0841, 0.1253], ["W", 0.9613, 0.7472, 0.0637], ["Se", 0.6287, 0.4147, 0.9998], ["Se", 0.6317, 0.4156, 0.1246], ["W", 0.9631, 0.2492, 0.0623], ["Se", 0.6308, 0.9161, 0.0003], ["Se", 0.6313, 0.9178, 0.1238], ["O", 0.6604, 0.7245, 0.8028], ["O", 0.291, 0.7775, 0.8201], ["Si", 0.4202, 0.8474, 0.855], ["O", 0.3711, 0.6633, 0.5283], ["O", 0.6307, 0.3604, 0.471], ["Ca", 0.5389, 0.7674, 0.5912], ["O", 0.8188, 0.6932, 0.7058], ["O", 0.7542, 0.3882, 0.2441], ["O", 0.4695, 0.1121, 0.8018], ["O", 0.8458, 0.3894, 0.355], ["Ca", 0.5276, 0.7046, 0.3756], ["Ca", 0.0189, 0.7675, 0.4714], ["Ca", 0.9822, 0.4179, 0.2678], ["Ca", 0.4905, 0.3342, 0.6062], ["Ca", 0.898, 0.4062, 0.5804], ["Ca", 0.4092, 0.4961, 0.6966], ["O", 0.8211, 0.9847, 0.7387], ["Ca", 0.1687, 0.0919, 0.548], ["O", 0.838, 0.1785, 0.2853], ["Ca", 0.0679, 0.3262, 0.6555], ["O", 0.1671, 0.8561, 0.3039], ["O", 0.2505, 0.2657, 0.6127], ["Ca", 0.199, 0.5916, 0.7676], ["O", 0.5943, 0.478, 0.6668], ["O", 0.2762, 0.5451, 0.6339], ["O", 0.8297, 0.0083, 0.4289], ["Ca", 0.2129, 0.4088, 0.3533], ["Ca", 0.3191, 0.0505, 0.459], ["Ca", 0.6438, 0.0201, 0.4606], ["O", 0.491, 0.0219, 0.2921], ["Ca", 0.6581, 0.7057, 0.26], ["Ca", 0.9006, 0.1453, 0.5453], ["Ca", 0.3055, 0.7834, 0.2727], ["O", 0.4132, 0.9407, 0.8981], ["O", 0.0329, 0.3745, 0.4075], ["Si", 0.0672, 0.014, 0.8455], ["O", 0.58, 0.4907, 0.2249], ["O", 0.8927, 0.8984, 0.2379], ["O", 0.1851, 0.9141, 0.5244], ["Ca", 0.4535, 0.5639, 0.8159], ["Ca", 0.3519, 0.1812, 0.7499], ["O", 0.2713, 0.2109, 0.4794], ["Ca", 0.7657, 0.8545, 0.4908], ["Ca", 0.8842, 0.8887, 0.3748], ["O", 0.1492, 0.1704, 0.702], ["O", 0.2078, 0.0741, 0.8146], ["Si", 0.2115, 0.1398, 0.6524], ["O", 0.4675, 0.9073, 0.615], ["O", 0.5751, 0.5187, 0.3912], ["Ca", 0.4448, 0.4129, 0.4636], ["Ca", 0.9675, 0.9328, 0.7032], ["O", 0.5605, 0.9385, 0.8209], ["O", 0.6553, 0.3119, 0.566], ["Ca", 0.3349, 0.8505, 0.5446], ["O", 0.9995, 0.1063, 0.8441], ["O", 0.0148, 0.3414, 0.7359], ["Si", 0.7089, 0.6376, 0.6597], ["O", 0.3605, 0.3695, 0.7707], ["Ca", 0.2861, 0.448, 0.5599], ["O", 0.9513, 0.5917, 0.5299], ["O", 0.6828, 0.9541, 0.5421], ["Ca", 0.6634, 0.9693, 0.2825], ["O", 0.2246, 0.6981, 0.696], ["O", 0.3472, 0.2984, 0.3617], ["O", 0.7752, 0.2381, 0.5019], ["O", 0.9743, 0.0118, 0.5149], ["Ca", 0.2239, 0.0661, 0.3393], ["Ca", 0.1933, 0.7798, 0.3802], ["Si", 0.3798, 0.685, 0.4678], ["O", 0.5514, 0.0102, 0.7274], ["Ca", 0.867, 0.168, 0.3724], ["O", 0.7052, 0.8331, 0.3268], ["Ca", 0.7602, 0.51, 0.4113], ["O", 0.2276, 0.1518, 0.2541], ["O", 0.6186, 0.7141, 0.6604], ["O", 0.0967, 0.9998, 0.6264], ["Si", 0.6417, 0.2546, 0.5084], ["O", 0.1349, 0.8838, 0.718], ["Ca", 0.0738, 0.5082, 0.485], ["Ca", 0.5948, 0.8147, 0.7316], ["O", 0.7339, 0.1832, 0.7901], ["O", 0.5794, 0.382, 0.3105], ["O", 0.1356, 0.0127, 0.9015], ["O", 0.103, 0.9314, 0.4108], ["O", 0.1123, 0.5557, 0.336], ["O", 0.7581, 0.4609, 0.8399], ["O", 0.3373, 0.5461, 0.4361], ["O", 0.6304, 0.0628, 0.3719], ["O", 0.5047, 0.7821, 0.2364], ["O", 0.0349, 0.1124, 0.3512], ["Si", 0.5775, 0.0678, 0.7842], ["O", 0.3771, 0.0158, 0.3823], ["O", 0.1273, 0.4334, 0.8321], ["Ca", 0.3434, 0.3822, 0.2443], ["Ca", 0.6381, 0.0895, 0.5905], ["Ca", 0.9981, 0.6553, 0.6996], ["O", 0.1921, 0.7353, 0.605], ["O", 0.4086, 0.8143, 0.3492], ["Si", 0.4752, 0.9794, 0.3513], ["O", 0.963, 0.8608, 0.8286], ["Ca", 0.069, 0.1125, 0.441], ["Ca", 0.997, 0.7608, 0.2554], ["O", 0.7985, 0.6888, 0.4609], ["Ca", 0.0151, 0.1368, 0.2705], ["Ca", 0.8036, 0.6481, 0.7952], ["O", 0.9959, 0.5907, 0.4158], ["O", 0.1497, 0.3627, 0.2697], ["Ca", 0.8047, 0.1571, 0.7126], ["Ca", 0.6731, 0.2374, 0.3073], ["Si", 0.1893, 0.6229, 0.6428], ["O", 0.7986, 0.6663, 0.6085], ["Ca", 0.1387, 0.8319, 0.7947], ["O", 0.0282, 0.5067, 0.6458], ["Ca", 0.9057, 0.3965, 0.8051], ["O", 0.4036, 0.632, 0.7499], ["O", 0.5349, 0.7934, 0.4517], ["O", 0.5117, 0.0986, 0.5056], ["Ca", 0.7855, 0.9441, 0.8184], ["Ca", 0.7269, 0.55, 0.5328], ["Ca", 0.126, 0.2636, 0.7813], ["O", 0.3556, 0.1452, 0.6631], ["O", 0.9943, 0.6122, 0.7774], ["O", 0.849, 0.2001, 0.6255], ["O", 0.0646, 0.3692, 0.5456], ["Ca", 0.3669, 0.0924, 0.8726], ["O", 0.4995, 0.4774, 0.5453], ["Si", 0.9965, 0.4782, 0.3782], ["Si", 0.4871, 0.4283, 0.345], ["Si", 0.6829, 0.4718, 0.2615], ["O", 0.4387, 0.7203, 0.8792], ["O", 0.1042, 0.6414, 0.2295], ["O", 0.2718, 0.7399, 0.4588], ["O", 0.4474, 0.5256, 0.3124], ["Ca", 0.0297, 0.7807, 0.5852], ["Ca", 0.3413, 0.9217, 0.6773], ["O", 0.7912, 0.6192, 0.2839], ["H", 0.9208, 0.9219, 0.2039], ["H", 0.4954, 0.7824, 0.201], ["H", 0.1145, 0.6217, 0.1957], ["H", 0.2512, 0.0923, 0.2372], ["H", 0.501, 0.7492, 0.9066], ["H", 0.6797, 0.3897, 0.8559], ["H", 0.0784, 0.9384, 0.9228], ["H", 0.1494, 0.4541, 0.8666]]}, "definitions": "The barrier for holes is the channel's valence edge less the insulator's, and that for electrons is the insulator's conduction edge less the channel's. By our own rule, the glass's valence edge passes over one filled level for every 20 anions, which in oxides usually puts it 0.2 to 0.7 eV under the highest, and with nitrogen can put it further. Its conduction edge passes over up to as many empty levels that are spread over fewer than ten atoms.", "run_times": ["r²SCAN and HSE06 on the channel in our DFT code, 2 runs (3 to 12 atoms): 24 to 45 s each on 16 vCPUs (AMD EPYC, Intel Xeon).", "melt, quench and vibrations of the glass with PET-MAD, 6 runs (110 atoms): 2,308 to 2,383 s each on 4 vCPUs (AMD EPYC).", "r²SCAN relaxation of the glass in our DFT code, 6 runs (110 atoms): 135 to 1,179 s each on 16 vCPUs (AMD EPYC, Intel Xeon).", "levels of the glass in our DFT code, once with HSE06 and twice with dielectric-dependent PBE0, 6 runs (110 atoms): 240 to 661 s each on 16 vCPUs (AMD EPYC).", "melt and quench of the film with PET-MAD, 16 runs (144 atoms): 2,120 to 3,485 s each on 4 vCPUs (AMD EPYC).", "relaxation of the sheet on the film with PET-MAD and D3, 16 runs (180 atoms): 430 to 1,348 s each on 4 vCPUs (AMD EPYC).", "r²SCAN+rVV10 relaxation of the stack in our DFT code, 16 runs (180 atoms): 93 to 253 s each on 16 vCPUs (AMD EPYC, Intel Xeon)."]}